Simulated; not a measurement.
{"formula": "Co3S4", "space_group": "Fd-3m", "property": "band gap", "method": {"name": "HSE06, without phonons or spin–orbit coupling", "program": "dft", "known_error": "In our tests on 44 magnetic insulators of 3d metals, HSE06 missed the measured gap, mostly an edge of absorption, by 0.7 eV on average, and was usually too wide."}, "notes": ["HSE06's band edges were sought on its k-mesh, at points where the ground state's bands lie at or near their edges, and where its own levels pointed to a narrower gap. So a place that symmetry doesn't fix is usually taken from those bands, and is only rough.", "HSE06 can open a false gap in a magnetic chalcogenide, pnictide or intermetallic compound of V, Cr, Fe, Co or Ni that is really a metal, or make a real gap far too wide: in one of our tests three times the measured one.", "Coordinates of k are in the reciprocal axes of the conventional cell.", "The remaining notes are on the crystal's structure and ground state.", "r²SCAN's large moments can open a gap in a chalcogenide or pnictide of Fe, Co or Ni that is really a metal, as FeSe is, though a real gap may also be over twice as wide.", "r²SCAN can choose the wrong magnetic order, or give one to a crystal that really has none."], "structure": {"origin_choice": 2, "cell": {"a": 9.446}, "sites": [["Co", "8a", 0.125, 0.125, 0.125], ["Co", "16d", 0.5, 0.5, 0.5], ["S", "32e", 0.2618, 0.2618, 0.2618]], "relaxed_in": "r²SCAN", "starting_structure": "a measured one from the Crystallography Open Database"}, "values": {"band_gap_eV": 1.58, "gap_type": "indirect", "valence_top_at": "near k = (0.33, 0.33, 0.33)", "conduction_bottom_at": "near k = (1, 0.08, 0.08)", "least_direct_gap_eV": 2.1, "least_direct_gap_at": "near k = (1, 0.08, 0.08)"}, "ground_state": {"method": "r²SCAN", "program": "dft", "energy_above_hull_meV_per_atom": 0, "band_gap_eV": 0.48, "magnetic_order": "antiferromagnetic"}, "run_times": {"this_property": ["HSE06 single point with band energies (14 atoms, 3×3×3 k-mesh, bands at 3 k-points, spin-polarised): 67 s on 16 vCPUs (AMD EPYC)."]}}